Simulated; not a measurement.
{"formula": "V5Ga5Al2", "space_group": "C2/m", "property": "magnetic ground state among collinear orders", "method": {"name": "r²SCAN", "program": "dft", "known_error": "On metals of V to Ni other than oxides and halides in our tests, it told rightly whether a magnet has a net moment or is an antiferromagnet in 82 of 96, made strong magnets' net moments 14% too large on average, and gave moments to 13 of 22 that have no magnetic order. Its competing phases and elements may have used any of our builds. Put on one zero, their energies agreed within 0.13 meV per atom in nine of ten, but about one magnetic run in fifty ended in another state."}, "notes": ["The moments are spins alone, and a site's is that within a sphere whose radius is about 0.4 of its atom's shortest bond.", "A label such as V1 counts that element's sites, in the structure's order.", "Plain r²SCAN's moments in the antiferromagnetic metals that we tested were about right where the measured ones are large, but 1 to 2 μB too high where those are about 2 μB or less. Plain r²SCAN also gives moments, small or large, to many metals that have no magnetic order.", "r²SCAN's large moments on V made several metals' volumes over 5% too large in our tests."], "caution": "Some of these results are doubtful; see the notes after them.", "structure": {"cell": {"a": 9.508, "b": 4.505, "c": 8.614, "beta": 108.08}, "sites": [["V", "2a", 0, 0, 0], ["V", "4i", 0.2366, 0, 0.9124], ["V", "4i", 0.2608, 0, 0.5866], ["Ga", "2d", 0, 0.5, 0.5], ["Ga", "4i", 0.2472, 0, 0.248], ["Ga", "4i", 0.4875, 0, 0.1519], ["Al", "4i", 0.0063, 0, 0.337]], "relaxed_in": "r²SCAN", "starting_structure": "a calculated one from the Alexandria database"}, "values": {"magnetic_order": "antiferromagnetic", "kind_of_order_is_decided_in_this_method": true, "net_moment_μB_per_formula_unit": 0.0, "site_moments_μB": {"V1": [1.55, -1.55], "V2": [1.51, -1.51], "V3": [1.54, -1.54]}, "list_of_orders": [{"order": "the ground state's order (spins opposed in all of the V1–V2 pairs at 2.59 Å, all of the V3–V3 pairs at 2.67 Å and all of the V2–V2 pairs at 2.68 Å)", "energy_meV_per_magnetic_atom": -69}, {"order": "spins opposed in all of the V1–V2 pairs at 2.59 Å, none of the V3–V3 pairs at 2.67 Å and all of the V2–V2 pairs at 2.68 Å (0.2 to 1.7 μB on V)", "energy_meV_per_magnetic_atom": -39}, {"order": "spins opposed in all of the V1–V2 pairs at 2.59 Å, all of the V3–V3 pairs at 2.67 Å and none of the V2–V2 pairs at 2.68 Å (0.4 to 1.5 μB on V)", "energy_meV_per_magnetic_atom": -14.5}, {"order": "parallel spins on V1 with V2 opposed (0.2 to 1.5 μB on V)", "energy_meV_per_magnetic_atom": 0}]}, "ground_state": {"method": "r²SCAN", "program": "dft", "energy_above_hull_meV_per_atom": 103}, "notes_on_the_results": {"notes": ["By their coarse meshes of k-points, the list's energies can be several meV off.", "Spins are opposed in all of the V1–V2 pairs at 2.59 Å and in all of the V3–V3 pairs at 2.67 Å.", "This is the lowest state found from 16 collinear starts. The list's distances and energies, per V, are from rougher runs with fewer k-points, on one structure close to the final one. With the two compared states relaxed and with the full k-points, this state lies 53 meV per V below the state whose large V spins are parallel. The list leaves out further states, from −9.2 up."]}}